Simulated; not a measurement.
{"formula": "HfRuIrAl", "space_group": "F-43m", "property": "band gap", "method": {"name": "HSE06, without phonons or spin–orbit coupling, but for the values that name the coupling", "program": "dft"}, "notes": ["The change that spin–orbit coupling makes to the gap is from HSE06 made self-consistent with it.", "The remaining notes are on the crystal's structure and ground state.", "The ground state's two gaps alone don't show whether spin–orbit coupling has inverted the bands."], "values": {"band_gap_eV": 0.6, "gap_type": "indirect", "valence_top_at": "Γ", "conduction_bottom_at": "X", "least_direct_gap_eV": 0.64, "least_direct_gap_at": "Γ", "band_gap_with_spin_orbit_eV": 0.49, "least_direct_gap_with_spin_orbit_eV": 0.54}, "structure": {"cell": {"a": 6.249}, "sites": [["Hf", "4a", 0, 0, 0], ["Ru", "4c", 0.25, 0.25, 0.25], ["Ir", "4d", 0.75, 0.75, 0.75], ["Al", "4b", 0.5, 0.5, 0.5]], "relaxed_in": "r²SCAN", "starting_structure": "a calculated one from the Alexandria database"}, "ground_state": {"method": "r²SCAN", "program": "dft", "energy_above_hull_meV_per_atom": 0, "band_gap_eV": 0.16, "band_gap_with_spin_orbit_eV": 0.08, "magnetic_order": "none"}, "notes_on_the_results": {"on_the_method": {"known_error": "In our tests on 13 compounds of Ru, Rh or Os without moments, to which it gave under 2.3 eV, HSE06's gap was always wider than the measured one, by 0.35 eV on average."}}, "run_times": {"this_property": ["HSE06 single point (4 atoms, 6×6×6 k-mesh): 7 s on 16 vCPUs (AMD EPYC).", "HSE06 single point with band energies (4 atoms, 6×6×6 k-mesh, bands at 2 k-points): 13 s on 16 vCPUs (AMD EPYC).", "HSE06+SOC single point with band energies, 5 runs (4 atoms, 6×6×6 k-mesh): from 1.7 min to 1.9 min (both of those: bands at 15 k-points) on 16 vCPUs, summing to 9.2 min.", "Together these used 2.5 vCPU-hours."]}}